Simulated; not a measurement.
{"step": "CH3OH* → CH3* + OH*", "covered_by": "cymene*, 1 in the cell, or 0.6 a nm²", "abbreviations": {"cymene": "p-cymene, C10H14"}, "face": "Ru(0001)", "about": "Part of a network of reactions for the thermal atomic layer deposition of Ru on itself. The slab was cut from the crystal at rev-vdW-DF2's lattice (a = 2.711, c = 4.276 Å), and is 6.4 Å thick, with its lowest 50% of atoms held. In rev-vdW-DF2's tests of this slab with Cl, CO and an adatom, a finer k-mesh than the energies' moved an energy of adsorption by up to 0.01 eV (0.5%), a wider cell (where the site was the same) by 0.01 eV (0.6%), and more held layers by 0.07 eV (3.3%), where the percentages are of those energies' mean size.", "method": "Plane-wave PAW DFT in our DFT code. rev-vdW-DF2 made the structures and vibrations, from starts that learned potentials proposed, and r²SCAN+rVV10, optB88-vdW and RPBE are single points on those structures. optB88-vdW is close kin to rev-vdW-DF2, so their agreement shows little. RPBE has no dispersion, so it binds large fragments too weakly, to the slab and to each other. A star marks what is adsorbed. Energies are electronic, with no zero-point energy unless they say so. PET-MAD ran with D3 dispersion. The slab is Ru100, with its lowest 50 atoms held, in a cell of 1.59 nm² by 25 Å, with a dipole correction. Its k-mesh is 2×2 shifted for structures and 3×3 shifted for energies, which are extrapolated from a Gaussian smearing of 0.2 eV. Each energy had a search for lower electronic states. rev-vdW-DF2's also tested for a magnet, and the other methods have spin only where it found one. In a bond or a structure the slab's atoms are marked (s) and the layer's (l), and z is from the slab's highest atom under the layer alone. Atoms count as bonded within 1.22 times the sum of their covalent radii plus 0.1 Å, and hollows of different stacking aren't told apart. Wavenumbers are with the slab held still, so by the reduced mass the stretch of a bond to one of its atoms is too low, by up to about half where that atom is much the lighter. The layer is held still too, so the stretch of a heavy atom's bond to one of its light atoms can be several times too low. The layer's copies are spectators, and whatever the equation names is added to them. Every structure has that same count, which stay whole on the slab but are arranged anew, and its energy is taken against the layer alone, as its own search arranged it, which needn't be the lowest way. What is added can squeeze the spectators into the rest of a small cell, which can cost more than on a wide face at this coverage. Only a metal atom that is added, bare or in a complex, may bond to spectators, and not if one of its ligands is their like. Any other bond to one counts as another species, and so as another step. Whether such a layer would form, or last at a process's temperature, isn't tested here. Each reactant and product is at its lowest found, in a cell of its own with the whole layer.", "the_layer_alone_in_rev-vdW-DF2": {"copies_by_their_bonds": {"C to 1 Ru (×5); H to 1 Ru": 1}}, "search": "The learned potential PET-MAD began 18 scans and 40 guesses with the bonds half made, tried tops in 112 further arrangements of the spectators, and refined the lowest. DFT tried 2 of its lowest paths, and a lower one may exist. Moves between sites, of the spectators too, are taken to be faster than the step.", "known_errors": ["Against 15 barriers of small molecules on Ru, Rh, Ir and NiAl, derived from measurements (three are those of functionals that match molecular beams, one of them RPBE), the mean absolute error was 0.41 eV (46% of the mean size) in rev-vdW-DF2, 0.50 (55%) in r²SCAN+rVV10, 0.35 (39%) in optB88-vdW and 0.16 (18%) in RPBE. On average rev-vdW-DF2 put the 7 from the gas 0.56 eV (77%) too low, the 5 splittings on the surface 0.29 eV (31%) too low and the 3 recombinations 0.28 eV (22%) too high. In rev-vdW-DF2, 29 differences between them of over 0.2 eV (0.87 on average) were 58% off, and 86% had the right sign. So rev-vdW-DF2 missed our pass mark (0.2 eV and 25%, with differences under 50% off and 85% right in sign). RPBE met it. Trends between faces are barely tested. No measured case had a halogen, a precursor or a large ligand, or was on Mo or a silicide.", "That check is of clean faces. Among spectators only two values were checked, water's binding among O on Ru and CO's barrier to burning among O on Rh (with 0.44 of a layer, against the measured 0.5), and the mean absolute error was 0.18 eV (20% of the mean size) in rev-vdW-DF2, 0.33 (37%) in r²SCAN+rVV10, 0.18 (21%) in optB88-vdW and 0.27 (30%) in RPBE. These are too few for a pass.", "A lower arrangement may exist. A fragment that is no step's reactant has seldom had such a start.", "Of 161 random states and tops on covered faces, a search twice as long from another seed found one lower by over 0.1 eV for 29 (18%), by 1.12 eV at most, and only a higher one for 25. It found one for 1 of the 2 that had none.", "In 14 random cases with no spin in the narrower cells, VASP's r²SCAN+rVV10 gave the saddles' heights over their two ends within 0.008 eV of this program's on average (1.0% of their mean size), and 0.04 eV at worst."], "outcome": "The top is a saddle that was converged on DFT's forces, with a negative curvature along its mode. DFT relaxations from its two sides gave the structures before and after it. Those could stop at 0.05 eV/Å, so either may be a shelf and no true minimum.", "top_above_the_reactants_eV": {"covered": {"rev-vdW-DF2": 1.82, "r²SCAN+rVV10": 1.83, "optB88-vdW": 1.75, "RPBE": 1.88, "range": "0.13 eV, 7% of their mean size (0.08 eV without RPBE)"}, "clean": {"rev-vdW-DF2": 1.68, "r²SCAN+rVV10": 1.83, "optB88-vdW": 1.67, "RPBE": 1.82}}, "top_above_the_free_molecule_eV": {"covered": {"rev-vdW-DF2": 1.14, "r²SCAN+rVV10": 0.99, "optB88-vdW": 1.02, "RPBE": 1.88, "range": "0.89 eV, 71% of their mean size (0.15 eV without RPBE)", "signs": "agree"}, "clean": {"rev-vdW-DF2": 0.92, "r²SCAN+rVV10": 0.91, "optB88-vdW": 0.88, "RPBE": 1.7}}, "top_above_the_products_eV": {"covered": {"rev-vdW-DF2": 2.68, "r²SCAN+rVV10": 2.82, "optB88-vdW": 2.51, "RPBE": 2.38, "range": "0.44 eV, 17% of their mean size (0.31 eV without RPBE)"}, "clean": {"rev-vdW-DF2": 2.64, "r²SCAN+rVV10": 2.95, "optB88-vdW": 2.5, "RPBE": 2.38}}, "reaction_energy_eV": {"covered": {"rev-vdW-DF2": -0.85, "r²SCAN+rVV10": -0.99, "optB88-vdW": -0.76, "RPBE": -0.5, "range": "0.49 eV, 63% of their mean size (0.23 eV without RPBE)", "signs": "agree"}, "clean": {"rev-vdW-DF2": -0.96, "r²SCAN+rVV10": -1.12, "optB88-vdW": -0.83, "RPBE": -0.56}}, "rise_of_the_top_from_the_clean_face_eV": {"rev-vdW-DF2": 0.22, "r²SCAN+rVV10": 0.08, "optB88-vdW": 0.14, "RPBE": 0.19, "range": "0.14 eV, 89% of their mean size (0.14 eV without RPBE)", "signs": "agree"}, "rates": {"about": "By transition-state theory, at kT/h over the highest in free energy of the top and the two sides, with no tunnelling, diffusion or count of equivalent paths. Where two fragments meet, a constant is per site, and is to be multiplied by both coverages. The adsorbate's atoms vibrate harmonically on a rigid slab, with imaginary modes and those under 50 cm⁻¹ raised to that, which understates the entropy of what is loosely bound. They leave out the layer's own vibrations and the entropy of its arrangements.", "°C": [200, 300, 400], "forward": {"rev-vdW-DF2_zero_point_change_to_the_top_eV": -0.17, "rev-vdW-DF2_prefactor_over_the_top_at_300_°C_per_s": "1.8e+13", "log10_rate_constant_per_s": {"rev-vdW-DF2": [-4.5, -1.3, 1.0], "r²SCAN+rVV10": [-4.5, -1.3, 1.0], "optB88-vdW": [-3.7, -0.6, 1.6], "RPBE": [-5.1, -1.8, 0.5], "range": [1.4, 1.2, 1.1], "range_without_RPBE": [0.8, 0.7, 0.6]}}, "backward": {"rev-vdW-DF2_zero_point_change_to_the_top_eV": 0.0, "rev-vdW-DF2_prefactor_over_the_top_at_300_°C_per_s": "1.4e+14", "log10_rate_constant_per_s": {"rev-vdW-DF2": [-14.4, -9.4, -5.8], "r²SCAN+rVV10": [-16.0, -10.6, -6.9], "optB88-vdW": [-12.6, -7.9, -4.5], "RPBE": [-11.3, -6.8, -3.6], "range": [4.7, 3.8, 3.3], "range_without_RPBE": [3.4, 2.7, 2.4]}}, "from_the_gas": {"about": "Of an ideal gas that is trapped at every collision, and then either leaves or takes this step, on 15 sites a nm². It assumes a free way to where the path begins, which may be a ready hole in the layer, so the real chance may be orders of magnitude lower.", "collisions_per_site_and_s_at_10_Pa": [14000.0, 13000.0, 12000.0], "log10_chance_per_collision_if_the_way_in_is_free": {"rev-vdW-DF2": [-14.1, -12.0, -10.4], "r²SCAN+rVV10": [-12.5, -10.7, -9.3], "optB88-vdW": [-12.8, -10.9, -9.6], "RPBE": [-22.0, -18.5, -16.0], "range": [9.5, 7.8, 6.7], "range_without_RPBE": [1.6, 1.3, 1.1]}}}, "in_rev-vdW-DF2": {"apart": {"CH3OH*": "O to 1 Ru", "CH3*": "C to 3 Ru", "OH*": "O to 2 Ru"}, "along_the_path": {"before": {"eV_against_the_top_on_the_structures_mesh": -1.77, "parting_C1–O5_Å": 1.45, "bonded": "O to 1 Ru"}, "top": {"eV_against_the_top_on_the_structures_mesh": 0.0, "parting_C1–O5_Å": 2.21, "bonded": "O to 2 Ru"}, "after": {"eV_against_the_top_on_the_structures_mesh": -2.2, "parting_C1–O5_Å": 2.98, "bonded": "C to 3 Ru; O to 2 Ru"}}, "at_the_top": {"bonds_to_the_slab_Å": {"O5–Ru(s)": [2.15, 2.31]}, "own_bonds_Å": {"C1–H2": 1.09, "C1–H3": 1.09, "C1–H4": 1.09, "O5–H6": 0.98}, "bader_charge_e": -0.38, "bader_charges_e": {"C1": -0.04, "H2": 0.04, "H3": 0.05, "H4": 0.05, "O5": -0.99, "H6": 0.52}, "work_function_eV": {"the_layer_alone": 4.25, "with_it": 4.09}, "moment_of_the_cell_μB": 0.41, "wavenumbers_cm-1": "432i 74 95 108 128 158 342 478 527 662 713 875 1356 1360 3001 3171 3176 3438", "to_the_nearest_spectators_Å": ["O5–H(l) 2.29"], "structure_Å": "C1 0.00 0.00 2.96; H2 -0.59 0.36 3.80; H3 0.93 0.52 2.72; H4 -0.07 -1.06 2.70; O5 -1.42 1.23 1.78; H6 -2.20 0.71 2.07; Ru(s) -0.69 0.25 0.00; Ru(s) -2.05 2.51 -0.03; H(l) -2.19 3.30 2.33"}}, "notes": ["Some of the clean face's values are from a cell of another width.", "The top's structure and vibrations were found without spin. Its single point has spin, which lowers it by 0.02 eV in rev-vdW-DF2."], "run_times": ["a search for a fragment's layers with the learned potential PET-MAD (244 atoms): 3,726 s on 16 vCPUs (AMD EPYC).", "anneals by molecular dynamics, and relaxations with a learned potential, and not DFT (124 atoms): 136 s on one shared H100.", "relaxations with a learned potential, and not DFT (124 atoms): 2 s on one shared H100.", "rev-vdW-DF2 relaxation of a slab in our DFT code, 5 runs (124 atoms): 252 to 509 s each on 16 vCPUs (AMD EPYC).", "a run of our DFT code that needed more memory (124 atoms): 637 s on 16 vCPUs (AMD EPYC).", "rev-vdW-DF2 single point on a slab in our DFT code, with a search for lower electronic states (124 atoms): 344 s on 32 vCPUs (AMD EPYC).", "a search for a fragment's poses with the learned potential PET-MAD (106 atoms): 218 s on 16 vCPUs (AMD EPYC).", "a search for a step's saddles with the learned potential PET-MAD, 2 runs (106 to 130 atoms): 2,868 to 7,180 s each on 16 vCPUs (Intel Xeon).", "a search for a fragment's poses among spectators with the learned potential PET-MAD (130 atoms): 770 s on 16 vCPUs (Intel Xeon).", "rev-vdW-DF2 search for a saddle and its ends in our DFT code, with the learned potential PET-MAD choosing the steps (130 atoms): 7,539 s on 16 vCPUs (AMD EPYC).", "r²SCAN+rVV10 single point on a slab in our DFT code, with a search for lower electronic states (124 atoms): 345 s on 16 vCPUs (AMD EPYC).", "optB88-vdW single point on a slab in our DFT code, with a search for lower electronic states (124 atoms): 95 s on 16 vCPUs (AMD EPYC).", "RPBE single point on a slab in our DFT code, with a search for lower electronic states (124 atoms): 77 s on 16 vCPUs (AMD EPYC).", "rev-vdW-DF2 single point on a slab in our DFT code, with a search for lower electronic states, 2 runs (124 to 130 atoms): 85 to 1,061 s each on 16 vCPUs (AMD EPYC).", "r²SCAN+rVV10 single point on a slab in our DFT code, with a search for lower electronic states (130 atoms): 656 s on 32 vCPUs (AMD EPYC).", "optB88-vdW single point on a slab in our DFT code, with a search for lower electronic states (130 atoms): 302 s on 32 vCPUs (AMD EPYC).", "RPBE single point on a slab in our DFT code, with a search for lower electronic states (130 atoms): 333 s on 32 vCPUs (Intel Xeon).", "rev-vdW-DF2 force constants of an adsorbate by finite differences in our DFT code (130 atoms): 1,083 s on 16 vCPUs (AMD EPYC)."]}